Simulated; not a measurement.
{"formula": "BaNiH6", "space_group": "R-3m", "property": "electric field gradients and quadrupole couplings", "method": {"name": "r²SCAN", "program": "our DFT code", "known_error": "In our tests on 74 crystals, 83 quadrupole couplings of various elements lay typically 10% from the measured ones, and within 25% four times in five, though small ones can be far off."}, "notes": ["The gradients are for atoms at rest. Vzz is the tensor's principal value of largest size. A coupling is the size of eQVzz/h, for the isotope's tabulated quadrupole moment Q (Stone, IAEA, INDC(NDS)-0833, 2021).", "The gradient at Ni is less sure than the known error says. In our repeats of gradients over 0.3 × 10²¹ V/m² that passed our other checks, our DFT code's and VASP's sizes differed by over a quarter at 17 of 48 sites of Ni and 12 of 44 of Ir, against 4% of all others.", "Our tests had no ²H.", "The remaining notes are on the crystal's structure and ground state.", "The gap in r²SCAN is typically 20 to 30% too narrow, by our tests."], "values": {"sites": {"Ba": {"Vzz_1e21_V_per_m2": 4.23, "asymmetry": 0.0, "Vzz_axis": "along c", "isotope": "137Ba", "quadrupole_coupling_size_MHz": 24.1, "highest_NQR_line_MHz": 12.1}, "Ni": {"Vzz_1e21_V_per_m2": -1.74, "asymmetry": 0.0, "isotope": "61Ni", "quadrupole_coupling_size_MHz": 6.81, "highest_NQR_line_MHz": 3.41}, "H": {"Vzz_1e21_V_per_m2": 1.19, "asymmetry": 0.17, "isotope": "2H", "quadrupole_coupling_size_MHz": 0.082, "highest_NQR_line_MHz": 0.065}}}, "structure": {"cell": {"a": 4.977, "c": 12.229}, "sites": [["Ba", "3a", 0, 0, 0], ["Ni", "3b", 0, 0, 0.5], ["H", "18h", 0.1432, 0.8568, 0.4322]], "relaxed_in": "r²SCAN", "starting_structure": "a calculated one from the Alexandria database"}, "ground_state": {"method": "r²SCAN", "program": "our DFT code", "energy_above_hull_meV_per_atom": 0, "magnetic_order": "none"}, "run_times": {"this_property": ["Our DFT code, r²SCAN single point with electric field gradients (8 atoms, 432 k-points): 5 s on 4 vCPUs (Intel Xeon)."]}}